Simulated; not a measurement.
{"step": "SiHCl3* → SiCl3* + H*", "covered_by": "Br*, 8 in the cell, or 6.4 a nm²", "face": "tetragonal WSi₂(112)", "about": "Part of a network of reactions for the thermal atomic layer deposition of WSi2 on itself. The slab was cut from the crystal at rev-vdW-DF2's lattice (a = 3.226, c = 7.858 Å), and is 8.4 Å thick, with its lowest 57% of atoms held and Si outermost. In rev-vdW-DF2 it had the lowest surface energy of 19 endings of 9 low-index faces that aren't polar, each in its smallest cell, at chemical potentials midway between those of the film's equilibria with its two neighbouring solids. In rev-vdW-DF2's tests of this slab with Cl, CO and an adatom, a finer k-mesh than the energies' moved an energy of adsorption by up to 0.005 eV (0.3%), a wider cell (where the site was the same) by 0.04 eV (2.4%), and more held layers by 0.09 eV (5.5%), where the percentages are of those energies' mean size. Its outer atoms shift off their symmetric places, in patterns that lie within 0.02 eV a cell of one another. The film is taken to be this form of the crystal, though it may grow in another, or be amorphous.", "method": "Plane-wave PAW DFT in our DFT code. rev-vdW-DF2 made the structures and vibrations, from starts that learned potentials proposed, and r²SCAN+rVV10, optB88-vdW and RPBE are single points on those structures. optB88-vdW is close kin to rev-vdW-DF2, so their agreement shows little. RPBE has no dispersion, so it binds large fragments too weakly, to the slab and to each other. A star marks what is adsorbed. Energies are electronic, with no zero-point energy unless they say so. PET-MAD ran with D3 dispersion. The slab is W24Si60, with its lowest 48 atoms held, in a cell of 1.24 nm² by 27.5 Å, with a dipole correction. Its k-mesh is 2×2 shifted for structures and 3×3 for energies, which are extrapolated from a Gaussian smearing of 0.2 eV. Each energy had a search for lower electronic states. rev-vdW-DF2's also tested for a magnet, and the other methods have spin only where it found one. In a bond or a structure the slab's atoms are marked (s) and the layer's (l), and z is from the slab's highest atom under the layer alone. Atoms count as bonded within 1.22 times the sum of their covalent radii plus 0.1 Å, and hollows of different stacking aren't told apart. Wavenumbers are with the slab held still, so by the reduced mass the stretch of a bond to one of its atoms is too low, by up to about half where that atom is much the lighter. The layer is held still too, so the stretch of a heavy atom's bond to one of its light atoms can be several times too low. The layer's copies are spectators, and whatever the equation names is added to them. Every structure has that same count, which stay whole on the slab but are arranged anew, and its energy is taken against the layer alone, as its own search arranged it, which needn't be the lowest way. What is added can squeeze the spectators into the rest of a small cell, which can cost more than on a wide face at this coverage. Only a metal atom that is added, bare or in a complex, may bond to spectators, and not if one of its ligands is their like. Any other bond to one counts as another species, and so as another step. Whether such a layer would form, or last at a process's temperature, isn't tested here. Each reactant and product is at its lowest found, in a cell of its own with the whole layer. But SiHCl3* was sought by landing the free molecule, so a lower form may lie behind a barrier. A path may pass through such a form, and the values still count from the given one.", "the_layer_alone_in_rev-vdW-DF2": {"copies_by_their_bonds": {"Br to 1 Si": 6, "Br to 1 Si and 1 W": 2}, "it_rebuilds_the_face": "It moves atoms of the slab by up to about 0.9 Å."}, "search": "The learned potential PET-MAD began 18 scans and 40 guesses with the bonds half made, tried tops in 96 further arrangements of the spectators, and refined the lowest. DFT tried 2 of its lowest paths, and a lower one may exist. Moves between sites, of the spectators too, are taken to be faster than the step.", "known_errors": ["Against 15 barriers of small molecules on Ru, Rh, Ir and NiAl, derived from measurements (three are those of functionals that match molecular beams, one of them RPBE), the mean absolute error was 0.41 eV (46% of the mean size) in rev-vdW-DF2, 0.50 (55%) in r²SCAN+rVV10, 0.35 (39%) in optB88-vdW and 0.16 (18%) in RPBE. On average rev-vdW-DF2 put the 7 from the gas 0.56 eV (77%) too low, the 5 splittings on the surface 0.29 eV (31%) too low and the 3 recombinations 0.28 eV (22%) too high. In rev-vdW-DF2, 29 differences between them of over 0.2 eV (0.87 on average) were 58% off, and 86% had the right sign. So rev-vdW-DF2 missed our pass mark (0.2 eV and 25%, with differences under 50% off and 85% right in sign). RPBE met it. Trends between faces are barely tested. No measured case had a halogen, a precursor or a large ligand, or was on Mo or a silicide.", "That check is of clean faces. Among spectators only two values were checked, water's binding among O on Ru and CO's barrier to burning among O on Rh (with 0.44 of a layer, against the measured 0.5), and the mean absolute error was 0.18 eV (20% of the mean size) in rev-vdW-DF2, 0.33 (37%) in r²SCAN+rVV10, 0.18 (21%) in optB88-vdW and 0.27 (30%) in RPBE. These are too few for a pass.", "A lower arrangement may exist. A fragment that is no step's reactant has seldom had such a start.", "Of 161 random states and tops on covered faces, a search twice as long from another seed found one lower by over 0.1 eV for 29 (18%), by 1.12 eV at most, and only a higher one for 25. It found one for 1 of the 2 that had none.", "In 14 random cases with no spin in the narrower cells, VASP's r²SCAN+rVV10 gave the saddles' heights over their two ends within 0.008 eV of this program's on average (1.0% of their mean size), and 0.04 eV at worst."], "outcome": "The top is a saddle that was converged on DFT's forces, with a negative curvature along its mode. DFT relaxations from its two sides gave the structures before and after it. Those could stop at 0.05 eV/Å, so either may be a shelf and no true minimum.", "top_above_the_reactants_eV": {"covered": {"rev-vdW-DF2": 1.59, "r²SCAN+rVV10": 1.7, "optB88-vdW": 1.62, "RPBE": 2.63, "range": "1.04 eV, 55% of their mean size (0.11 eV without RPBE)"}, "clean": {"rev-vdW-DF2": 0.46, "r²SCAN+rVV10": 0.52, "optB88-vdW": 0.51, "RPBE": 0.64}}, "top_above_the_free_molecule_eV": {"covered": {"rev-vdW-DF2": 1.23, "r²SCAN+rVV10": 1.3, "optB88-vdW": 1.12, "RPBE": 2.85, "range": "1.73 eV, 106% of their mean size (0.18 eV without RPBE)", "signs": "agree"}, "clean": {"rev-vdW-DF2": 0.06, "r²SCAN+rVV10": 0.11, "optB88-vdW": 0.01, "RPBE": 0.86}}, "rise_of_the_top_from_the_clean_face_eV": {"rev-vdW-DF2": 1.17, "r²SCAN+rVV10": 1.19, "optB88-vdW": 1.11, "RPBE": 1.99, "range": "0.88 eV, 64% of their mean size (0.08 eV without RPBE)", "signs": "agree"}, "rates": {"about": "By transition-state theory, at kT/h over the highest in free energy of the top and the two sides, with no tunnelling, diffusion or count of equivalent paths. Where two fragments meet, a constant is per site, and is to be multiplied by both coverages. The adsorbate's atoms vibrate harmonically on a rigid slab, with imaginary modes and those under 50 cm⁻¹ raised to that, which understates the entropy of what is loosely bound. They leave out the layer's own vibrations and the entropy of its arrangements. The products apart have no energy here, so no rise to them is counted.", "°C": [200, 300, 400], "forward": {"rev-vdW-DF2_zero_point_change_to_the_top_eV": -0.1, "rev-vdW-DF2_prefactor_over_the_top_at_300_°C_per_s": "6.8e+11", "log10_rate_constant_per_s": {"rev-vdW-DF2": [-4.0, -1.2, 0.8], "r²SCAN+rVV10": [-5.2, -2.2, -0.1], "optB88-vdW": [-4.4, -1.5, 0.5], "RPBE": [-15.1, -10.4, -7.1], "range": [11.1, 9.2, 7.9], "range_without_RPBE": [1.2, 1.0, 0.9]}}, "from_the_gas": {"about": "Of an ideal gas that is trapped at every collision, and then either leaves or takes this step, on 15 sites a nm². It assumes a free way to where the path begins, which may be a ready hole in the layer, so the real chance may be orders of magnitude lower.", "collisions_per_site_and_s_at_10_Pa": [6900.0, 6300.0, 5800.0], "log10_chance_per_collision_if_the_way_in_is_free": {"rev-vdW-DF2": [-16.7, -14.4, -12.7], "r²SCAN+rVV10": [-17.6, -15.1, -13.3], "optB88-vdW": [-15.6, -13.5, -12.0], "RPBE": [-34.0, -28.7, -24.9], "range": [18.4, 15.2, 12.9], "range_without_RPBE": [2.0, 1.6, 1.3]}}}, "in_rev-vdW-DF2": {"apart": {"SiHCl3*": "it lies clear of the slab", "H*": "H to 1 W"}, "along_the_path": {"before": {"eV_against_the_top_on_the_structures_mesh": -0.76, "parting_Si2–H3_Å": 1.48, "bonded": "it lies clear of the slab"}, "top": {"eV_against_the_top_on_the_structures_mesh": 0.0, "parting_Si2–H3_Å": 1.68, "bonded": "Si to 1 Si; H to 1 Si"}, "after": {"eV_against_the_top_on_the_structures_mesh": -0.82, "parting_Si2–H3_Å": 2.94, "bonded": "Si to 1 Si; H to 1 Si"}}, "at_the_top": {"bonds_to_the_slab_Å": {"Si2–Si(s)": [2.82], "H3–Si(s)": [1.87]}, "own_bonds_Å": {"Cl1–Si2": 2.08, "Si2–H3": 1.68, "Si2–Cl4": 2.08, "Si2–Cl5": 2.06}, "bader_charge_e": -0.28, "bader_charges_e": {"Cl1": -0.72, "Si2": 2.33, "H3": -0.45, "Cl4": -0.72, "Cl5": -0.72}, "work_function_eV": {"the_layer_alone": 5.37, "with_it": 5.37}, "wavenumbers_cm-1": "259i 39 55 71 78 101 143 175 190 342 506 534 658 745 921", "to_the_nearest_spectators_Å": ["Cl5–Br(l) 3.38", "Cl5–Br(l) 3.45", "Si2–Br(l) 3.48"], "structure_Å": "Cl1 0.00 0.00 3.22; Si2 1.47 -1.25 2.44; H3 1.85 -1.95 0.97; Cl4 1.15 -3.07 3.40; Cl5 3.27 -0.56 3.16; Si(s) 0.85 -0.20 -0.10; Si(s) 1.64 -2.83 -0.67; Br(l) 3.79 2.62 2.15; Br(l) 4.91 -2.70 1.00; Br(l) -1.47 -2.63 1.19"}}, "notes": ["In RPBE the reactant lies above the free molecule at this structure, so barriers and rates from that state mean little there."], "notes_on_the_results": {"doubts": ["SiHCl3*, with the layer, moves an atom of the slab by about 0.97 Å, so it doesn't simply lie on the face as that was cut.", "H*, with the layer, moves an atom of the slab by about 1.59 Å, so it doesn't simply lie on the face as that was cut.", "The top, with the layer, moves an atom of the slab by about 1.49 Å, so it doesn't simply lie on the face as that was cut."]}, "run_times": ["a search for a fragment's layers with the learned potential PET-MAD (100 atoms): 1,198 s on 16 vCPUs (AMD EPYC).", "anneals by molecular dynamics, and relaxations with a learned potential, and not DFT (92 atoms): 98 s on one shared H100.", "relaxations with a learned potential, and not DFT (92 atoms): 2 s on one shared H100.", "rev-vdW-DF2 relaxation of a slab in our DFT code, 5 runs (92 atoms): 47 to 101 s each on 16 vCPUs (AMD EPYC).", "rev-vdW-DF2 single point on a slab in our DFT code, with a search for lower electronic states, 4 runs (92 to 97 atoms): 29 to 344 s each on 16 vCPUs (AMD EPYC, Intel Xeon).", "a search for a fragment's poses with the learned potential PET-MAD (89 atoms): 519 s on 16 vCPUs (AMD EPYC).", "a search for a step's saddles with the learned potential PET-MAD, 2 runs (89 to 97 atoms): 657 to 1,382 s each on 16 vCPUs (AMD EPYC, Intel Xeon).", "a search for a fragment's poses among spectators with the learned potential PET-MAD (97 atoms): 536 s on 16 vCPUs (AMD EPYC).", "rev-vdW-DF2 search for a saddle and its ends in our DFT code, with the learned potential PET-MAD choosing the steps (97 atoms): 597 s on 16 vCPUs (AMD EPYC).", "r²SCAN+rVV10 single point on a slab in our DFT code, with a search for lower electronic states, 2 runs (92 to 97 atoms): 214 to 238 s each on 16 vCPUs (Intel Xeon).", "optB88-vdW single point on a slab in our DFT code, with a search for lower electronic states, 2 runs (92 to 97 atoms): 35 to 75 s each on 16 vCPUs (AMD EPYC, Intel Xeon).", "RPBE single point on a slab in our DFT code, with a search for lower electronic states, 2 runs (92 to 97 atoms): 48 to 91 s each on 16 vCPUs (Intel Xeon).", "rev-vdW-DF2 force constants of an adsorbate by finite differences in our DFT code (97 atoms): 1,192 s on 16 vCPUs (Intel Xeon)."]}